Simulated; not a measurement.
{"property": "XPS core-level shifts at a defect", "host": "tetragonal SrTiO₃", "formula": "SrTiO3", "space_group": "I4/mcm", "defect": "a vacancy of Ti next to an interstitial H", "symbol": "v_Ti–H_i(-3)", "charge": -3, "series": ["Core-level shifts of the host's atoms around an interstitial guest next to a vacancy of Ti in tetragonal SrTiO₃"], "method": "Every value is calculated by DFT, and not measured, in the plane-wave PAW program VASP 6.6.1. The cell has 130 sites, on a lattice from r²SCAN in our DFT code, with one mean-value k-point, a cutoff of 410 eV and the PAW files H, O, Sr_sv and Ti_sv. The start is the lowest state of this charge in an earlier search of many sites, shapes and spins, in r²SCAN and HSE06. Its relaxation is in the meta-GGA r²SCAN, as a closed shell. That state's bonds, charges and core levels are used to choose at most three atoms, within 5.5 Å of the defect. On that structure, r²SCAN, the screened hybrid HSE06 and the GGA PBEsol give each one's binding energy as the difference of two total energies (ΔSCF), without and with a whole core hole. Its electron leaves the cell, the valence electrons relax, and the atoms and the other core electrons are held. The hole has no spin, and there is no spin–orbit coupling. Such an energy holds a constant of the PAW file, so only its shift is given, from a reference in the same supercell. Our own code aligns each cell with the perfect one by its far atoms' core levels, and takes out the potential of a charged defect's images, as Kumagai and Oba's point charges (Phys. Rev. B 89, 195205) in the crystal's calculated static permittivity. Bader charges are from critic2, with the smooth valence density summed in the whole density's basins, so they can differ from all-electron ones. The warm-ups start from neutral atoms' density, which in a charged cell draws a harmless warning from VASP's mixer (BRMIX).", "definitions": "A positive shift is to a higher binding energy. It's that between two peaks of one sample, with one Fermi level, in the limit of few defects. A defect that moves the Fermi level also moves all the peaks together, which isn't counted. A charged defect's own potential is counted, with no screening by free carriers or by a nearby defect of the other sign. The initial-state part is from the Kohn–Sham core level in the ground state, and the screening part is the rest, which is negative where the electrons screen the hole better than at the reference. The final state is the one that an SCF with a closed shell reached, and there are no satellites, widths or intensities. Few atoms lie beside a dilute defect, so a shift doesn't show that its peak could be seen. A small v is a vacancy.", "lab_check": "This method missed its lab check, whose mark was a mean miss of 25%. On 36 shifts of a host's atom with one or two known bonds changed, r²SCAN's mean miss was 0.63 eV, or 56% of the measured shifts' mean size (59% in HSE06 and 52% in PBEsol). Of the 34 that were measured at 0.3 eV or more, it gave 33 the right sign and 1 almost no shift, but it gave the smaller shift of Si–H in silicon the wrong sign. All are lines of O, C, Si, Ge or As, so no metal's line was checked, and none was measured at a lone defect in a bulk crystal. They are of the same bond at a surface, at an interface or in a film, where its strain, screening and charge differ. Our shift was too large in 13 of the 14 where our defect was charged (mostly O–H), and too small in 15 of the 22 where it was neutral. On 6 shifts between two forms of a guest, mostly in heavily doped or implanted samples, r²SCAN's mean miss was 2.55 eV (89%), with every sign right. Most of that miss is from two shifts in SiO₂ between forms of opposite charge, which it made about 2.5 times too large.", "known_error": "In our tests in r²SCAN, a cell about twice as large moved 35 shifts at 16 charged defects by a mean 0.02 eV (1.5% of their mean size) and at most 0.08, and 12 shifts at 6 neutral ones by a mean 0.04 eV (6%) and at most 0.15, at a deep defect in silicon. A cutoff of 600 eV with harder PAW files for the light elements moved 20 shifts by a mean 0.01 eV (0.7%). Like atoms' core levels in the perfect cells differ by up to 0.04 eV, and mostly by under 0.01, so a shift of under 0.1 eV means little. Searching 61 defects again, with three times the random moves, found a lower state at 7 of their 183 stable charges (4%).", "notes": ["H has no core level."], "lines": [{"line": "O 1s", "atom": "O2", "which": "an O that is bonded to H, and is on or near a site of its own, 1.0 Å from the nearest part of the defect", "neighbours_in_r²SCAN": "1 H at 0.98 Å, 1 Ti at 2.02 Å and 4 Sr at 2.56 to 2.85 Å", "Bader_charge_in_r²SCAN_e": -1.43, "against": "the line of O on the same kind of site in the perfect crystal", "shift_eV": {"r²SCAN": 1.25, "HSE06": 1.21, "PBEsol": 1.15}, "shift_from_the_mean_line_of_all_its_sites_eV": {"r²SCAN": 1.24, "HSE06": 1.2, "PBEsol": 1.14}, "agreement_between_methods": "The three methods agree on the sign. They span 0.10 eV, or 8% of their mean size.", "parts_in_r²SCAN_eV": {"initial_state": 0.26, "screening": 0.99}, "alignment_and_images_included_in_r²SCAN_eV": -0.13, "reference_sites_in_r²SCAN": [{"is_this_atom's": true, "share": 0.67, "neighbours": "2 Ti at 1.96 Å and 4 Sr at 2.67 to 2.85 Å", "Bader_charge_e": -1.31, "shift_from_the_mean_eV": 0.0}, {"share": 0.33, "neighbours": "2 Ti at 1.96 Å and 4 Sr at 2.76 Å", "Bader_charge_e": -1.31, "shift_from_the_mean_eV": 0.01}]}, {"line": "Sr 3d", "atom": "Sr14", "which": "the Sr whose bonds the defect changes most, or one of several such, which is on or near a site of its own, 3.2 Å from the nearest part of the defect", "neighbours_in_r²SCAN": "12 O at 2.55 to 3.01 Å", "Bader_charge_in_r²SCAN_e": 1.62, "against": "the line of Sr in the perfect crystal", "shift_eV": {"r²SCAN": 0.04, "HSE06": 0.03, "PBEsol": 0.06}, "agreement_between_methods": "The three methods agree that it's within 0.1 eV of zero. They span 0.03 eV.", "parts_in_r²SCAN_eV": {"initial_state": 0.04, "screening": 0.0}, "alignment_and_images_included_in_r²SCAN_eV": -0.13, "reference_sites_in_r²SCAN": [{"neighbours": "12 O at 2.67 to 2.85 Å", "Bader_charge_e": 1.63}]}, {"line": "Ti 2p", "atom": "Ti18", "which": "of the Ti at and around the defect, the one with the largest initial-state shift, which is on or near a site of its own, 3.9 Å from the nearest part of the defect", "neighbours_in_r²SCAN": "6 O at 1.78 to 2.06 Å", "Bader_charge_in_r²SCAN_e": 2.24, "against": "the line of Ti in the perfect crystal", "shift_eV": {"r²SCAN": -0.44, "HSE06": -0.53, "PBEsol": -0.39}, "agreement_between_methods": "The three methods agree on the sign. They span 0.14 eV, or 31% of their mean size.", "parts_in_r²SCAN_eV": {"initial_state": -0.65, "screening": 0.21}, "alignment_and_images_included_in_r²SCAN_eV": -0.12, "reference_sites_in_r²SCAN": [{"neighbours": "6 O at 1.96 Å", "Bader_charge_e": 2.29}]}], "structure_in_r²SCAN": {"shape": "One H lies between the sites, with 1 O at 0.98 Å. A 6-fold site of Ti is empty, 1.00 Å from the H.", "largest_force_eV_per_Å": 0.02, "triplet_above_the_closed_shell_at_this_structure_and_k_point_eV": 2.73, "nearest_and_most_shifted_atoms": {"columns": "atom, x, y and z (Å from the defect's middle), Bader charge (e), and initial-state shift (eV; O 1s, Sr 3d and Ti 2p) from its own site in the perfect crystal, or for one of the defect's own atoms from its reference", "rows": ["H1 -0.319 -0.385 0.011 +0.70 –", "O2 -1.171 -0.860 -0.016 -1.43 +0.26", "O3 1.635 -1.230 -0.008 -1.23 -0.46", "O4 0.312 0.346 2.078 -1.23 -0.49", "O5 0.307 0.394 -2.101 -1.23 -0.52", "O6 -1.038 1.993 -0.012 -1.22 -0.55", "O7 1.922 1.775 0.001 -1.22 -0.49", "Sr8 0.317 -2.323 1.923 +1.62 +0.03", "Sr9 0.315 -2.305 -1.945 +1.62 +0.03", "Sr10 -2.365 0.404 1.885 +1.62 +0.03", "Sr11 -2.352 0.409 -1.903 +1.62 +0.00", "Ti12 -2.467 -2.410 -0.007 +2.28 +0.00", "Sr13 0.326 2.989 1.842 +1.62 +0.03", "Sr14 2.921 0.369 -1.875 +1.62 +0.04", "Sr15 0.333 2.997 -1.863 +1.62 +0.02", "Sr16 2.927 0.358 1.852 +1.62 +0.04", "Ti17 3.018 -2.357 -0.021 +2.25 -0.58", "Ti18 -2.414 3.119 0.002 +2.24 -0.65", "Ti19 0.301 0.358 3.860 +2.24 -0.58", "Ti20 0.310 0.372 -3.883 +2.24 -0.62", "Ti21 3.087 3.117 -0.004 +2.24 -0.62"]}, "primitive_cell_Å": ["-5.5178 0.0000 0.0000", "0.0000 -5.5178 0.0000", "2.7589 2.7589 3.9129"], "supercell_matrix": [[-2, 1, 0], [-1, -1, 1], [2, 1, 3]], "nearest_image_Å": 12.3}, "run_times": ["r²SCAN relaxation in VASP, with core levels and a triplet's single point (130 atoms): 1,603 s on 16 vCPUs (AMD EPYC).", "r²SCAN relaxation of the perfect cell in VASP, with core levels and Bader charges (130 atoms): 259 s on 16 vCPUs (AMD EPYC).", "r²SCAN single point in VASP, and its Bader charges in critic2, 2 runs (130 atoms): 272 to 336 s each on 16 vCPUs (AMD EPYC).", "r²SCAN single points without a core hole and with each, in VASP, from a semilocal warm-up, 4 runs (130 atoms): 279 to 2,241 s each on 16 vCPUs (AMD EPYC).", "HSE06 single point without a core hole, in VASP, from a semilocal warm-up, 2 runs (130 atoms): 1,166 to 1,361 s each on 16 vCPUs (AMD EPYC).", "HSE06 single point with a core hole, in VASP, from a semilocal warm-up, 7 runs (130 atoms): 908 to 1,790 s each on 16 vCPUs (AMD EPYC).", "PBEsol single points without a core hole and with each, in VASP, from a semilocal warm-up, 4 runs (130 atoms): 173 to 767 s each on 16 vCPUs (AMD EPYC).", "PBEsol single point without a core hole, in VASP, from a semilocal warm-up (130 atoms): 203 s on 16 vCPUs (AMD EPYC)."]}